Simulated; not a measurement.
{"formula": "La2Mg", "space_group": "I4/mmm", "property": "relaxed structure and formation energy", "method": {"name": "r²SCAN", "program": "dft", "known_error": "On alloys and other crystals with few anions or none in our tests, it missed measured formation enthalpies by 0.05 eV per atom and volumes by 1.5% on average. Its competing phases and elements may have used any of our builds. Put on one zero, their energies agreed within 0.13 meV per atom in nine of ten, but about one magnetic run in fifty ended in another state."}, "notes": ["The hull is built from a list of measured and predicted phases of these elements, in the same method. Most of those were relaxed by a learned potential and then loosely by DFT, which in a few left the potential's cell as it was.", "The states at the Fermi level are averaged over about 0.1 eV.", "The formation energy is relative to double hcp La and hcp Mg.", "r²SCAN can give a metal moments that are too large, or that the real one lacks, and can choose the wrong order."], "caution": "Some of these results are doubtful; see the notes after them.", "structure": {"cell": {"a": 3.983, "c": 12.831}, "sites": [["Mg", "2a", 0, 0, 0], ["La", "4e", 0, 0, 0.3467]], "relaxed_in": "r²SCAN", "before_relaxation": {"source": "a guess, made by putting other elements into a structure that a learned potential had relaxed, and scaling its cell", "space_group": "I4/mmm", "cell": {"a": 3.586, "c": 15.07}, "sites": [["Mg", "2a", 0, 0, 0], ["La", "4e", 0, 0, 0.3247]]}}, "values": {"formation_energy_eV_per_atom": -0.085, "energy_above_hull_meV_per_atom": 7, "cohesive_energy_eV_per_atom": 3.28, "band_gap_eV": 0.0, "states_at_fermi_level_per_eV_per_atom": 0.69, "unenhanced_sommerfeld_coefficient_mJ_per_K2_per_mol_of_atoms": 1.62, "density_g_per_cm3": 4.93, "volume_Å3_per_atom": 33.93, "magnetic_order": "ferromagnetic", "kind_of_order_is_decided_in_this_method": false, "net_moment_μB_per_formula_unit": 0.78, "dimensions_of_bonding": 3, "is_polar": false, "nearest_neighbours_Å": {"La–Mg": 3.44}, "neighbours": {"Mg": "8 La at 3.44 Å [cube]", "La": "4 Mg at 3.44 Å and 9 La (4 at 3.75, 1 at 3.93 and 4 at 3.98 Å)"}, "shortest_distances_of_other_pairs_Å": {"Mg–Mg": 3.98}, "lowest_mixture_of_other_formulas": [{"formula": "La4Mg", "space_group": "I4/mmm", "share_of_atoms": 0.556, "formation_energy_eV_per_atom": -0.065, "structure_is_from": "the Materials Project"}, {"formula": "LaMg", "space_group": "Pm-3m", "share_of_atoms": 0.444, "formation_energy_eV_per_atom": -0.125, "structure_is_from": "the Materials Project"}], "energy_above_that_mixture_meV_per_atom": 7}, "notes_on_the_results": {"notes": ["DFT reaches this structure both by itself and after a learned potential has taken the relaxation's first steps. No distortion of lower symmetry was looked for, except any that an order of spins or orbitals brings, so the crystal may be unstable against one.", "A rougher run with slight opposed spins ended close enough in energy to parallel spins that those may not be the lowest, so the kind of order isn't decided.", "The crystal's relaxation moved far from the starting structure.", "Learned potentials relaxed some other structures of this formula and put them higher, and DFT didn't calculate them, so one may still be lower."]}, "run_times": {"relaxation_and_ground_state": ["The learned potential PET-MAD, first guess at the structure, which DFT may not use (3 atoms): 18 s on 4 vCPUs (Intel Xeon).", "r²SCAN single point, 29 runs: from 5 s (3 atoms, 288 k-points, light settings) to 28 s (6 atoms, 196 k-points, spin-polarised, light settings) on 4 vCPUs, summing to 6.2 min.", "r²SCAN single point, 5 runs (spin-polarised): from 13 s (6 atoms, 288 k-points, light settings) to 30 s (6 atoms, 1,152 k-points) on 16 vCPUs (Intel Xeon), summing to 1.8 min.", "r²SCAN relaxation, 5 runs (3 atoms): from 7 s (147 k-points, 3 steps) to 32 s (512 k-points, 11 steps) on 4 vCPUs (Intel Xeon), summing to 80 s.", "r²SCAN relaxation, 5 runs: from 13 s (3 atoms, 2,304 k-points, 5 steps) to 25 s (3 atoms, 2,304 k-points, spin-polarised, 4 steps) on 16 vCPUs (Intel Xeon), summing to 85 s.", "r²SCAN single point with band energies (3 atoms, 2,304 k-points, bands at 210 k-points, spin-polarised): 20 s on 16 vCPUs (Intel Xeon).", "Together these used 88 vCPU-minutes."]}}